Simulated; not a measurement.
{"formula": "Sr2ZrF8", "space_group": "C2/m", "property": "band gap under pressure", "method": {"name": "r²SCAN, from cells of slightly less and more volume with the shape and atoms relaxed, at 0 K", "program": "dft", "known_error": "In our tests of r²SCAN on nine mostly stiff crystals without moments, the gap's dE/d ln V was on average 1.0 eV from the measured one and its dE/dP 7 meV per GPa, though a soft crystal's error per GPa can be many times that."}, "notes": ["The remaining notes are on the crystal's structure and ground state.", "The gap of a halide in r²SCAN is typically 25 to 35% too narrow, by our tests."], "caution": "Some of these results are doubtful; see the notes after them.", "values": {"gap_slope_with_pressure_meV_per_GPa": null, "gap_slope_with_log_volume_eV": null, "least_direct_gap_slope_with_log_volume_eV": null, "hydrostatic_bulk_modulus_GPa": 53.1}, "structure": {"cell": {"a": 15.618, "b": 3.863, "c": 5.097, "beta": 106.52}, "sites": [["Sr", "4i", 0.3292, 0, 0.3217], ["Zr", "2a", 0, 0, 0], ["F", "4i", 0.0889, 0, 0.3816], ["F", "4i", 0.1209, 0, 0.9194], ["F", "4i", 0.2718, 0, 0.7425], ["F", "4i", 0.4844, 0, 0.2061]], "relaxed_in": "r²SCAN", "starting_structure": "a calculated one from the Alexandria database"}, "ground_state": {"method": "r²SCAN", "program": "dft", "energy_above_hull_meV_per_atom": 66, "band_gap_eV": 6.2, "magnetic_order": "none"}, "notes_on_the_results": {"notes": ["With 2% less and more volume (steps of 0.02 in ln V), and the shape and atoms relaxed, the pressure changes by +1.08 and −1.04 GPa, which is a bulk modulus of 53.1 GPa. Each 1% of volume changes a by 0.80%, b by −0.06% and c by 0.15%, and the angles too.", "The r²SCAN gap changes by −4 meV when squeezed and by −16 meV when stretched. Those make no single slope. The squeezed side alone gives a dE/d ln V of 0.22 eV and the stretched side −0.78, and neither counts as a result.", "The least direct gap changes by +7 meV when squeezed and by −20 meV when stretched. Those make no single slope. The squeezed side alone gives a dE/d ln V of −0.35 eV and the stretched side −0.98, and neither counts as a result."]}, "run_times": {"this_property": ["r²SCAN relaxation in a fixed cell, 9 runs (11 atoms, 240 k-points): from 7 s (4 steps) to 25 s (3 steps) on 16 vCPUs, summing to 2.5 min.", "r²SCAN single point with band energies, 3 runs (11 atoms, 72 k-points, bands at 40 k-points): 14 to 15 s each on 4 vCPUs (Intel Xeon), summing to 44 s.", "Together these used 43 vCPU-minutes."]}}